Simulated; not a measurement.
{"formula": "Mg4In2N", "space_group": "I4_1/amd", "property": "phonon spectrum", "method": {"name": "harmonic phonons by finite displacements in r²SCAN", "program": "The DFT code for the forces and phonopy 4.13 for the interpolation, with our own scripts for the force constants and sums", "known_error": "In our tests on crystals that r²SCAN makes metals without moments, the entropy at 298 K was typically 2% from the measured one and at worst 13% too low (13 crystals), the highest optical frequency at Γ, without any longitudinal shift, typically 4% and at worst 14% (14), and the zone's boundary wasn't tested."}, "notes": ["The force constants are from frozen waves at 10 distinct wavevectors, on a superlattice that is at least 12 Å across.", "The electrons are smeared by 0.15 eV, which weakens any anomaly that comes from the Fermi surface.", "The sums over the modes are given whether or not the crystal survives to each temperature, and leave out anharmonicity, thermal expansion and the electrons' part.", "The k-points can move a metal's low modes far: in our tests a denser mesh raised one by half in one metal, and made a large imaginary one real in another.", "An instability that the Fermi surface causes between the calculated wavevectors could be missed, as could a weak one to a uniform strain.", "The Debye temperature is that of a Debye spectrum with the same mean frequency, and can lie far from the usual one, which rests on the sound waves.", "The dispersion's lines are in the reciprocal axes of the conventional cell, and run from Γ up to the wave that doubles the primitive cell.", "Wavevectors q are in the reciprocal axes of the conventional cell."], "values": {"has_imaginary_modes": false, "highest_frequency_cm-1": 527, "optical_frequencies_at_gamma_cm-1": [69, 69, 83, 83, 88, 112, 112, 126, 134, 134, 137, 143, 148, 148, 149, 181, 181, 186, 189, 197, 197, 215, 215, 218, 218, 259, 278, 280, 280, 289, 291, 291, 312, 411, 411, 417, 417, 493, 527], "frequencies_at_zone_boundary_cm-1": {"q = (0, 0, 1)": [43, 43, 44, 44, 59, 59, 90, 90, 113, 113, 131, 131, 132, 132, 147, 147, 149, 149, 181, 181, 187, 187, 202, 202, 205, 205, 224, 224, 272, 272, 281, 281, 290, 290, 302, 302, 413, 413, 416, 416, 515, 515], "q = (1/2, 0, 1/2)": [77, 80, 81, 81, 88, 88, 90, 103, 109, 127, 130, 133, 139, 142, 150, 162, 168, 174, 180, 182, 187, 188, 201, 204, 211, 215, 244, 250, 257, 260, 263, 267, 268, 277, 347, 349, 390, 407, 412, 415, 498, 504], "q = (1/2, 1/2, 0)": [78, 78, 86, 86, 89, 89, 91, 91, 93, 93, 116, 116, 116, 116, 141, 141, 142, 142, 204, 204, 210, 210, 226, 226, 248, 248, 249, 249, 258, 258, 262, 262, 267, 267, 376, 376, 379, 379, 392, 392, 500, 500]}, "dispersion_cm-1": {"(ζ, 0, 0)": {"ζ = 0": [0, 0, 0, 69, 69, 83, 83, 88, 112, 112, 126, 135, 135, 137, 143, 148, 148, 149, 181, 181, 186, 189, 197, 197, 215, 215, 218, 218, 259, 278, 280, 280, 289, 291, 291, 312, 411, 411, 417, 417, 493, 527], "ζ = 1/2": [77, 79, 81, 82, 88, 88, 89, 103, 110, 127, 130, 132, 140, 142, 150, 160, 170, 174, 179, 182, 187, 188, 201, 204, 211, 215, 244, 251, 253, 263, 265, 266, 267, 277, 348, 348, 390, 407, 412, 415, 498, 504], "ζ = 1": [43, 43, 44, 44, 59, 59, 90, 90, 113, 113, 131, 131, 132, 132, 147, 147, 149, 149, 181, 181, 187, 187, 202, 202, 205, 205, 224, 224, 272, 272, 281, 281, 290, 290, 302, 302, 413, 413, 416, 416, 515, 515]}, "(ζ, ζ, 0)": {"ζ = 0": [0, 0, 0, 69, 69, 83, 83, 88, 112, 112, 126, 135, 135, 137, 143, 148, 148, 149, 181, 181, 186, 189, 197, 197, 215, 215, 218, 218, 259, 278, 280, 280, 289, 291, 291, 312, 411, 411, 417, 417, 493, 527], "ζ = 1/4": [62, 71, 73, 80, 83, 87, 92, 94, 119, 126, 127, 129, 130, 133, 134, 148, 150, 163, 188, 190, 191, 192, 208, 209, 216, 226, 238, 239, 263, 268, 270, 270, 275, 276, 327, 345, 392, 402, 416, 420, 499, 505], "ζ = 1/2": [78, 78, 86, 86, 89, 89, 91, 91, 93, 93, 116, 116, 116, 116, 141, 141, 142, 142, 204, 204, 210, 210, 226, 226, 248, 248, 249, 249, 258, 258, 262, 262, 267, 267, 376, 376, 379, 379, 392, 392, 500, 500]}, "(0, 0, ζ)": {"ζ = 0": [0, 0, 0, 69, 69, 83, 83, 88, 112, 112, 126, 135, 135, 137, 143, 148, 148, 149, 181, 181, 186, 189, 197, 197, 215, 215, 218, 218, 259, 278, 280, 280, 289, 291, 291, 312, 411, 411, 417, 417, 493, 527], "ζ = 1/2": [23, 23, 31, 60, 60, 80, 87, 87, 113, 113, 128, 133, 133, 135, 145, 148, 148, 148, 181, 181, 186, 188, 199, 199, 210, 210, 222, 222, 265, 276, 281, 281, 290, 290, 294, 309, 412, 412, 417, 417, 503, 524], "ζ = 1": [43, 43, 44, 44, 59, 59, 90, 90, 113, 113, 131, 131, 132, 132, 147, 147, 149, 149, 181, 181, 187, 187, 202, 202, 205, 205, 224, 224, 272, 272, 281, 281, 290, 290, 302, 302, 413, 413, 416, 416, 515, 515]}}, "density_of_states": {"bin_width_cm-1": 40, "percent_of_modes": [0, 7, 15, 18, 10, 12, 16, 2, 3, 3, 7, 0, 5, 0]}, "mean_frequency_cm-1": 215, "mean_frequency_by_element_cm-1": {"Mg": 223, "In": 105, "N": 399}, "debye_temperature_of_the_mean_frequency_K": 412, "widest_gap_cm-1": 73, "branch_groups": [{"branches": 40, "range_cm-1": [0, 420], "kinetic_energy_percent": {"Mg": 59, "In": 30, "N": 11}}, {"branches": 2, "range_cm-1": [493, 527], "kinetic_energy_percent": {"N": 83, "Mg": 16}}], "zero_point_energy_meV_per_atom": 39.9, "vibrational_free_energy_meV_per_atom": {"50 K": 40, "100 K": 37, "200 K": 21, "298 K": -5, "600 K": -125, "1000 K": -342}, "vibrational_entropy_J_per_K_mol_atoms": {"50 K": 2.6, "100 K": 9.0, "200 K": 20.7, "298 K": 29.2, "600 K": 45.7, "1000 K": 58.2}, "isochoric_heat_capacity_J_per_K_mol_atoms": {"50 K": 5.7, "100 K": 13.2, "200 K": 20.1, "298 K": 22.4, "600 K": 24.3, "1000 K": 24.7}, "isochoric_specific_heat_at_298_K_J_per_g_K": 0.46, "mean_on_site_force_constant_N_per_m": {"Mg": 81, "In": 84, "N": 139}, "rms_displacement_along_one_axis_at_298_K_Å": {"Mg": 0.102, "In": 0.09, "N": 0.082}, "rms_displacement_along_one_axis_at_0_K_Å": {"Mg": 0.06, "In": 0.04, "N": 0.058}, "rms_displacement_by_axis_at_298_K_Å": {"Mg": {"c": 0.1, "perpendicular to c": 0.103}, "In": {"c": 0.089, "perpendicular to c": 0.09}, "N": {"c": 0.081, "perpendicular to c": 0.083}}}, "structure": {"origin_choice": 2, "cell": {"a": 4.393, "c": 26.34}, "sites": [["Mg", "8e", 0, 0.25, 0.1231], ["Mg", "8e", 0, 0.25, 0.7945], ["In", "8e", 0, 0.25, 0.2875], ["N", "4a", 0, 0.75, 0.125]], "relaxed_in": "r²SCAN", "starting_structure": "a calculated one, made by putting other elements into a structure from the Materials Project or the Crystallography Open Database and relaxing it with the learned potential PET-OMat"}, "ground_state": {"method": "r²SCAN", "program": "dft", "energy_above_hull_meV_per_atom": 14, "magnetic_order": "none"}, "notes_on_the_results": {"notes": ["The zone's boundary is listed only where a wave doubles the cell. The softest mode there has 73% of its kinetic energy on In and 24% on Mg, and moves the atoms mostly perpendicular to c. In moves furthest."]}, "run_times": {"this_property": ["r²SCAN single point, 70 runs: from 17 s (14 atoms, 512 k-points) to 8.7 min (56 atoms, 128 k-points) on 16 vCPUs (Intel Xeon), summing to 4.6 h.", "phonopy, phonon spectrum and thermal properties from given force constants (14 atoms): 2 s on 4 vCPUs (AMD EPYC).", "phonopy, phonon density of states from given force constants (14 atoms): 2 s on 4 vCPUs (AMD EPYC).", "phonopy, phonon dispersion from given force constants (14 atoms): 1 s on 4 vCPUs (AMD EPYC).", "Together these used 74 vCPU-hours."]}}